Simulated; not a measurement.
{"formula": "TlMgF5", "space_group": "C2/c", "property": "spin–orbit splittings at the band edges", "method": {"name": "r²SCAN with spin–orbit coupling", "program": "dft", "known_error": "In our tests on 11 semiconductors with no atom heavier than tellurium, r²SCAN's split-off energies were typically 5% under the measured ones (in Carrier and Wei, arXiv:cond-mat/0403409), while its gaps are usually too narrow, and its spin splittings have had only one test against measurement (Sakano et al., arXiv:1205.3005)."}, "notes": ["The bands, and so the gap, were made self-consistent with spin–orbit coupling, with no atom moved.", "The crystal has an inversion, which with time reversal keeps every level twofold, so no band's spins are split.", "Coordinates of k are in the reciprocal axes of the conventional cell.", "The remaining notes are on the crystal's structure and ground state.", "The gap of a halide in r²SCAN is typically 25 to 35% too narrow, by our tests."], "structure": {"cell": {"a": 8.838, "b": 6.479, "c": 7.466, "beta": 114.61}, "sites": [["Tl", "4e", 0, 0.445, 0.25], ["Mg", "4a", 0, 0, 0], ["F", "4e", 0, 0.0912, 0.25], ["F", "8f", 0.0216, 0.3033, 0.9679], ["F", "8f", 0.2426, 0.0447, 0.6301]], "relaxed_in": "r²SCAN", "starting_structure": "a calculated one from the Alexandria database"}, "values": {"r²SCAN_gap_without_the_coupling_eV": 3.86, "r²SCAN_gap_with_the_coupling_eV": 3.86, "valence_top_at": "near k = (0.26, 0, −0.27)", "conduction_bottom_at": "Γ", "valence_spin_splitting_meV": 0, "valence_spin_splitting_coefficient_α_eV_Å": 0, "conduction_spin_splitting_meV": 0, "conduction_spin_splitting_coefficient_α_eV_Å": 0}, "ground_state": {"method": "r²SCAN", "program": "dft", "energy_above_hull_meV_per_atom": 23, "magnetic_order": "none"}, "notes_on_the_results": {"notes": ["Without the coupling, neither edge is a threefold level that lies clear of the other bands, so no split-off energy is given."]}, "run_times": {"this_property": ["r²SCAN+SOC single point with band energies (14 atoms, 63 k-points, with a search for the band edges over many further k-points): 15 s on 16 vCPUs (AMD EPYC)."]}}